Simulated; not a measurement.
{"formula": "La5Mg", "space_group": "P-62m", "property": "relaxed structure and formation energy", "method": {"name": "r²SCAN", "program": "dft", "known_error": "On alloys and other crystals with few anions or none in our tests, it missed measured formation enthalpies by 0.05 eV per atom and volumes by 1.5% on average. Its competing phases and elements may have used any of our builds. Put on one zero, their energies agreed within 0.13 meV per atom in nine of ten, but about one magnetic run in fifty ended in another state."}, "notes": ["A learned potential took the relaxation's first steps, and DFT finished it. No distortion of lower symmetry was looked for, except any that an order of spins or orbitals brings, so the crystal may be unstable against one.", "The hull is built from a list of measured and predicted phases of these elements, in the same method. Most of those were relaxed by a learned potential and then loosely by DFT, which in a few left the potential's cell as it was.", "The states at the Fermi level are averaged over about 0.1 eV.", "A label such as La1 counts that element's sites, in the structure's order.", "The formation energy is relative to double hcp La and hcp Mg.", "The relaxed crystal is itself among the listed phases, one from the Materials Project."], "structure": {"cell": {"a": 6.427, "c": 5.839}, "sites": [["La", "2c", "1/3", "2/3", 0], ["La", "3g", 0.3101, 0, 0.5], ["Mg", "1a", 0, 0, 0]], "relaxed_in": "r²SCAN", "before_relaxation": {"source": "a calculated one from the Materials Project", "space_group": "P-62m", "cell": {"a": 6.431, "c": 5.826}, "sites": [["La", "2c", "1/3", "2/3", 0], ["La", "3g", 0.3115, 0, 0.5], ["Mg", "1a", 0, 0, 0]]}}, "values": {"formation_energy_eV_per_atom": -0.008, "energy_above_hull_meV_per_atom": 46, "cohesive_energy_eV_per_atom": 3.57, "band_gap_eV": 0.0, "states_at_fermi_level_per_eV_per_atom": 1.47, "unenhanced_sommerfeld_coefficient_mJ_per_K2_per_mol_of_atoms": 3.47, "density_g_per_cm3": 5.72, "volume_Å3_per_atom": 34.81, "magnetic_order": "none", "dimensions_of_bonding": 3, "is_polar": false, "nearest_neighbours_Å": {"La–La": 3.45, "La–Mg": 3.53}, "neighbours": {"La1": "9 La (6 at 3.67 and 3 at 3.71 Å) and 3 Mg at 3.71 Å [anticuboctahedron]", "La2": "10 La (2 at 3.45, 4 at 3.67 and 4 at 3.85 Å) and 2 Mg at 3.53 Å [anticuboctahedron]", "Mg": "12 La (6 at 3.53 and 6 at 3.71 Å) [anticuboctahedron]"}, "energy_above_that_mixture_meV_per_atom": 46}, "notes_on_the_results": {"notes": ["Another structure of this formula, one from the Materials Project in space group R32, lies 26 meV per atom below the crystal. That structure has a formation energy of −0.034 eV per atom and 34.6 Å³ per atom, and is listed with 6 atoms in its primitive cell. On its own mesh of k-points, that structure's gap is zero in r²SCAN.", "No lower state came from starting with parallel or opposed spins."]}, "run_times": {"relaxation_and_ground_state": ["The learned potential PET-MAD, first guess at the structure, which DFT may not use (6 atoms): 15 s on 4 vCPUs (AMD EPYC).", "r²SCAN single point, 13 runs: from 6 s (6 atoms, 6×6×6 k-mesh, light settings) to 1.8 min (6 atoms, 6×6×6 k-mesh, spin-polarised, light settings) on 4 vCPUs, summing to 8.2 min.", "r²SCAN single point, 3 runs (12 atoms, 108 k-points, spin-polarised, light settings): 12 to 24 s each on 16 vCPUs, summing to 56 s.", "r²SCAN relaxation (6 atoms, 252 k-points, 6 steps): 38 s on 4 vCPUs (Intel Xeon).", "r²SCAN single point with band energies (6 atoms, 252 k-points, bands at 102 k-points): 16 s on 4 vCPUs (AMD EPYC).", "Together these used 52 vCPU-minutes."]}}